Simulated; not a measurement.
{"formula": "KLiPO3F·H2O", "space_group": "P2_1/c", "property": "electric field gradients and quadrupole couplings", "method": {"name": "r²SCAN", "program": "dft", "known_error": "In our tests on 74 crystals, 83 quadrupole couplings of various elements lay typically 10% from the measured ones, and within 25% four times in five, though small ones can be far off."}, "notes": ["The gradients are for atoms at rest. Vzz is the tensor's principal value of largest size. A coupling is the size of eQVzz/h, for the isotope's tabulated quadrupole moment Q (Stone, IAEA, INDC(NDS)-0833, 2021). A site's number counts its element's sites in the structure's order.", "Our tests had no ²H. Where water or a CH₃, NH₃ or NH₄ group turns, a measured coupling is an average, and can be far smaller.", "The remaining notes are on the crystal's structure and ground state.", "The gap in r²SCAN is typically 20 to 30% too narrow, by our tests."], "caution": "Some of these results are doubtful; see the notes after them.", "structure": {"cell": {"a": 5.392, "b": 7.406, "c": 12.427, "beta": 108.9}, "sites": [["K", "4e", 0.1637, 0.2232, 0.3436], ["Li", "4e", 0.3193, 0.0406, 0.6371], ["H", "4e", 0.3607, 0.5945, 0.6586], ["H", "4e", 0.456, 0.1038, 0.1581], ["P", "4e", 0.2418, 0.727, 0.9492], ["O", "4e", 0.019, 0.6245, 0.8671], ["O", "4e", 0.2694, 0.704, 0.0739], ["O", "4e", 0.4452, 0.005, 0.209], ["O", "4e", 0.5008, 0.7118, 0.9265], ["F", "4e", 0.1633, 0.5647, 0.4241]], "relaxed_in": "r²SCAN", "starting_structure": "a calculated one from the Materials Project"}, "values": {"sites": {"K": {"Vzz_1e21_V_per_m2": -1.22, "asymmetry": 0.46, "isotope": "39K", "quadrupole_coupling_size_MHz": 1.79, "highest_NQR_line_MHz": 0.924}, "Li": {"Vzz_1e21_V_per_m2": 0.073, "asymmetry": 0.63, "Vzz_axis": "at 70° to its shortest bond (to O)", "isotope": "7Li", "quadrupole_coupling_size_MHz": 0.07, "highest_NQR_line_MHz": 0.037}, "H1": {"Vzz_1e21_V_per_m2": 3.45, "asymmetry": 0.12, "isotope": "2H", "quadrupole_coupling_size_MHz": 0.238, "highest_NQR_line_MHz": 0.186}, "H2": {"Vzz_1e21_V_per_m2": 3.34, "asymmetry": 0.12, "isotope": "2H", "quadrupole_coupling_size_MHz": 0.231, "highest_NQR_line_MHz": 0.18}, "P": {"Vzz_1e21_V_per_m2": 8.58, "asymmetry": 0.1}, "O1": {"Vzz_1e21_V_per_m2": 8.27, "asymmetry": 0.2, "isotope": "17O", "quadrupole_coupling_size_MHz": 5.12, "highest_NQR_line_MHz": 1.52}, "O2": {"Vzz_1e21_V_per_m2": 8.23, "asymmetry": 0.35, "isotope": "17O", "quadrupole_coupling_size_MHz": 5.1, "highest_NQR_line_MHz": 1.49}, "O3": {"Vzz_1e21_V_per_m2": -13.3, "asymmetry": 0.82, "isotope": "17O", "quadrupole_coupling_size_MHz": 8.21, "highest_NQR_line_MHz": 2.24}, "O4": {"Vzz_1e21_V_per_m2": 8.19, "asymmetry": 0.37, "isotope": "17O", "quadrupole_coupling_size_MHz": 5.07, "highest_NQR_line_MHz": 1.48}, "F": {"Vzz_1e21_V_per_m2": 16.4, "asymmetry": 0.04}}}, "ground_state": {"method": "r²SCAN", "program": "dft", "energy_above_hull_meV_per_atom": 36, "magnetic_order": "none"}, "notes_on_the_results": {"notes": ["Where the asymmetry is near 1, Vzz's sign and axis say little."]}, "run_times": {"this_property": ["r²SCAN single point with electric field gradients (40 atoms, 105 k-points): 18 s on 16 vCPUs (AMD EPYC)."]}}